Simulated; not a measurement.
{"material": "amorphous Ge₁₉Ga₁₁Te₅₈Se₁₂", "nominal_atomic_percent": {"Ga": 11.0, "Ge": 19.0, "Se": 12.0, "Te": 58.0}, "how_its_cells_were_made": "A learned potential (a NEP) cooled 6 melts of about 100 atoms (starting temperature 1200 K) at 0.7 K/ps, under 0.3 GPa, and another, PET-MAD, annealed them. VASP, in r²SCAN+rVV10 without spin, then relaxed each glass's atoms and volume at 0 K. The melts were cooled under a load, which was chosen to bring six trial glasses near their measured densities. So fast a quench leaves more disorder than a real glass has, and the composition may really crystallise or unmix.", "cells": 6, "density": {"method": "The volume that VASP's r²SCAN+rVV10 gave after the learned potential's quench.", "known_error": "It was about 4% under the measured density in 32 chalcogenide glasses and films.", "g_per_cm3": 5.26}, "thermal_conductivity": {"method": "Calculated by the harmonic theory of Allen and Feldman, in r²SCAN+rVV10 without spin, by our plane-wave PAW DFT code. That relaxed each cell's atoms again at its volume, to 0.003 eV/Å, and found its force constants by perturbation theory, at 420 eV and Γ. They were interpolated to 4×4×4 wavevectors, with the long-ranged forces of the Born charges. Those forces are left out in cells 1, 2, 3 and 6, where the filled and empty levels at that k-point, which may be a defect's, lie within 0.5 eV, and the levels there are smeared by 0.05 eV. A mode's diffusivity sums its couplings to the others by the heat flux, and we gave that sum's delta function a Gaussian's standard deviation of 0.3 to 0.32 meV, which is four spacings of the lower half of the modes. The modes have Bose–Einstein statistics, and the structure is frozen at every temperature. Anharmonicity, the long free paths of sound waves, any electrons' heat and a film's interfaces are left out.", "known_error": "It usually reads low, and it failed its check on changes. For about 35 chalcogenide glasses and films at room temperature, it gave a median of about 0.75 of the measured value, and 0.6 to 1.15 for eight in ten. Most bulk selenides read about 0.7, as did Ge₂Sb₂Te₅, the best-measured film, while one laboratory's films and two Te-rich glasses mostly read high. It followed the changes among bulk Ge–Ga–Se glasses, but among like tellurides it did worse than assuming none. Other temperatures are unchecked, and many such glasses soften or crystallise below 600 K.", "numerical_tests": "In tests on about ten chalcogenide cells, another k-point moved the value at 300 K by up to 4%, and the recommended 500 eV by about 1% at most. Leaving out the Born charges' forces lowered it by 2 to 6%. VASP's force constants, with our own sum, gave 7% more in one cell. Twice the atoms moved GeSe₂'s by −1 ± 3%.", "at_300_k_w_per_m_k": 0.131, "its_standard_error_over_the_cells": 0.003, "by_cell_at_300_k_w_per_m_k": {"1": 0.124, "2": 0.138, "3": 0.138, "4": 0.124, "5": 0.132, "6": 0.13}, "thermal_diffusivity_at_300_k_mm2_per_s": 0.108, "by_temperature_w_per_m_k": {"100 K": 0.123, "150 K": 0.127, "200 K": 0.129, "250 K": 0.13, "300 K": 0.131, "400 K": 0.131, "500 K": 0.132, "600 K": 0.132}}, "minimum_thermal_conductivity": {"method": "Cahill and Pohl's formula, for comparison, with the speeds of sound from Voigt's averages of VASP's r²SCAN+rVV10 elastic constants. For those a learned potential proposed how the ions follow a strain.", "known_error": "It reads high. For about 35 chalcogenides, the value at 300 K was a median 1.3 times the measured one, and 1.1 to 2.1 for eight in ten. Such cells' Young's moduli average about 14% under the measured ones, so the speeds are probably a little low.", "longitudinal_and_transverse_speeds_km_per_s": [2.32, 1.28], "at_300_k_w_per_m_k": 0.26, "at_high_temperature_w_per_m_k": 0.26}, "thermodynamics": {"method": "Our harmonic sums over the same r²SCAN+rVV10 modes of our DFT code, at constant volume.", "known_error": "They weren't checked against measurements. They leave out anharmonicity, expansion, the glass transition and the configurational entropy.", "heat_capacity_j_per_g_k": {"100 K": 0.183, "150 K": 0.208, "200 K": 0.22, "250 K": 0.226, "300 K": 0.229, "400 K": 0.233, "500 K": 0.235, "600 K": 0.236}, "vibrational_entropy_at_300_k_j_per_k_and_mole_of_atoms": 45.5, "zero_point_energy_mev_per_atom": 21.8}, "vibrations": {"method": "Our sums over the same harmonic r²SCAN+rVV10 modes and Allen–Feldman diffusivities of our DFT code, with the cells pooled. A participation ratio is 1 where all atoms share a mode's energy equally.", "known_error": "They weren't checked against measurements. In four cells of various glasses, VASP's wavenumbers agreed within about 5 cm⁻¹ (root mean square). So small a cell describes the lowest band poorly, and overstates a localised mode's participation ratio.", "columns": ["per cent of the modes", "their mean diffusivity in mm²/s", "per cent of the conductivity at 300 K", "their mean participation ratio at Γ", "per cent of the infrared intensity at Γ, by the Born charges of cells 4 and 5"], "by_wavenumber_per_cm": {"0 to 20": [2.5, 0.524, 12.6, 0.32, 1.1], "20 to 40": [10.7, 0.264, 27.0, 0.41, 3.3], "40 to 60": [14.4, 0.187, 25.7, 0.45, 5.0], "60 to 80": [14.8, 0.132, 18.5, 0.45, 7.1], "80 to 100": [10.3, 0.081, 7.8, 0.37, 5.4], "100 to 120": [4.9, 0.044, 2.0, 0.18, 5.7], "120 to 140": [6.1, 0.025, 1.4, 0.16, 6.2], "140 to 160": [6.3, 0.018, 1.1, 0.13, 6.1], "160 to 180": [6.0, 0.015, 0.8, 0.1, 8.4], "180 to 200": [5.3, 0.012, 0.6, 0.08, 8.2], "200 to 220": [6.3, 0.02, 1.1, 0.11, 15.0], "220 to 240": [5.8, 0.019, 0.9, 0.1, 13.2], "240 to 260": [3.7, 0.01, 0.3, 0.06, 8.2], "260 to 280": [2.2, 0.005, 0.1, 0.04, 5.0], "280 to 300": [0.8, 0.001, 0.0, 0.03, 2.0]}}, "run_times": ["r²SCAN+rVV10 relaxation, perturbation theory and Allen–Feldman sums in our DFT code, 4 runs (98 to 102 atoms): 3,489 to 5,020 s each on 16 vCPUs (AMD EPYC).", "r²SCAN+rVV10 relaxation, perturbation theory with a field and Allen–Feldman sums in our DFT code, 2 runs (98 to 102 atoms): 3,787 to 4,211 s each on 16 vCPUs (AMD EPYC)."]}